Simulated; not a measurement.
{"formula": "Zr6NbAu5", "space_group": "Cmmm", "property": "Mössbauer parameters", "of": {"nucleus": "197Au"}, "method": {"name": "r²SCAN", "program": "dft", "known_error": "Those of linear gold(I) were 11 to 38% too small, and those of square-planar gold(III) up to 1.9 mm/s off, most of all where the measured one is near zero."}, "notes": ["Spin–orbit coupling is left out, which can move the gradients at and beside Au. In our tests it moved some heavy elements' by next to nothing, and Bi's in Bi₂Se₃ by over half.", "The line was fitted to shifts from −1.47 to +2.45 mm/s, so one outside that range may be further off."], "caution": "Some of these results are doubtful; see the notes after them.", "structure": {"cell": {"a": 4.946, "b": 14.782, "c": 6.536}, "sites": [["Zr", "4k", 0, 0, 0.2533], ["Zr", "8n", 0, 0.3334, 0.2445], ["Nb", "2b", 0.5, 0, 0], ["Au", "2c", 0.5, 0, 0.5], ["Au", "4i", 0, 0.1552, 0], ["Au", "4j", 0, 0.1682, 0.5]], "relaxed_in": "r²SCAN", "starting_structure": "a calculated one from the Alexandria database"}, "values": {"sites": {"Au1": {"isomer_shift_mm_per_s": null, "quadrupole_splitting_mm_per_s": -2.01, "Vzz_1e21_V_per_m2": -18.3, "asymmetry": 0.44, "Vzz_axis": "along c (towards a neighbouring Nb)"}, "Au2": {"isomer_shift_mm_per_s": null, "quadrupole_splitting_mm_per_s": 1.61, "Vzz_1e21_V_per_m2": 14.7, "asymmetry": 0.48, "Vzz_axis": "along c"}, "Au3": {"isomer_shift_mm_per_s": null, "quadrupole_splitting_mm_per_s": -0.23, "Vzz_1e21_V_per_m2": -2.19, "asymmetry": 0.03, "Vzz_axis": "along a"}}}, "ground_state": {"method": "r²SCAN", "program": "dft", "energy_above_hull_meV_per_atom": 80, "magnetic_order": "none"}, "notes_on_the_results": {"notes": ["The parameters are for atoms at rest. Velocities are for the γ ray of 77.3 keV. The splitting has the sign of eQVzz, for the ground level's tabulated quadrupole moment Q of +547 mb (Stone, IAEA, INDC(NDS)-0833, 2021). A site's number counts its element's sites in the structure's order.", "At Au1 the isomer shift comes out as +5.29 mm/s.", "At Au2 the isomer shift comes out as +5.42 mm/s.", "At Au3 the isomer shift comes out as +5.90 mm/s.", "At Au3, a coarser mesh of k-points changes the quadrupole splitting by 0.05 mm/s.", "By Löwdin's projections in the DFT code, Au1's d orbitals hold 9.52 electrons, and dxy + dx²−y² − (dxz + dyz)/2 − dz² is +0.01, with z along the axis of Vzz; Au2's d orbitals hold 9.50 electrons, and dxy + dx²−y² − (dxz + dyz)/2 − dz² is −0.02, with z along the axis of Vzz; Au3's d orbitals hold 9.55 electrons, and dxy + dx²−y² − (dxz + dyz)/2 − dz² is 0.00, with z along the axis of Vzz. These counts move charge from anions to cations, so they compare only between sites with like neighbours, and to about 0.03 electron. A positive imbalance makes Vzz more positive, but uneven p orbitals, which aren't counted, often outweigh it.", "The isomer shift is against a source in Pt, from the density at the nucleus by a straight line that is fitted to the measured shifts of 12 sites. It misses those by nearly a fifth of their range, so the shift isn't given as a value."]}, "run_times": {"this_property": ["r²SCAN single point with electric field gradients (12 atoms, 756 k-points): 2.2 min on 4 vCPUs (Intel Xeon).", "r²SCAN single point with electric field gradients on a coarser k-mesh as a check (12 atoms, 420 k-points): 83 s on 4 vCPUs (Intel Xeon).", "r²SCAN single point (12 atoms, 420 k-points): 20 s on 16 vCPUs (Intel Xeon).", "Together these used 20 vCPU-minutes."]}}